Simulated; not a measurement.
{"formula": "CuAl", "space_group": "C2/m", "property": "phonon spectrum", "method": {"name": "harmonic phonons by finite displacements in r²SCAN", "program": "The DFT code for the forces and phonopy 4.13 for the interpolation, with our own scripts for the force constants and sums", "known_error": "In our tests on crystals that r²SCAN makes metals without moments, the entropy at 298 K was typically 2% from the measured one and at worst 13% too low (13 crystals), the highest optical frequency at Γ, without any longitudinal shift, typically 4% and at worst 14% (14), and the zone's boundary wasn't tested."}, "notes": ["The force constants are from frozen waves at 24 distinct wavevectors, on a superlattice that is at least 10 Å across.", "The electrons are smeared by 0.15 eV, which weakens any anomaly that comes from the Fermi surface.", "The sums over the modes are given whether or not the crystal survives to each temperature, and leave out anharmonicity, thermal expansion and the electrons' part.", "The k-points can move a metal's low modes far: in our tests a denser mesh raised one by half in one metal, and made a large imaginary one real in another.", "An instability that the Fermi surface causes between the calculated wavevectors could be missed, as could a weak one to a uniform strain.", "The Debye temperature is that of a Debye spectrum with the same mean frequency, and can lie far from the usual one, which rests on the sound waves.", "The dispersion's lines are in the reciprocal axes of the conventional cell, and run from Γ up to the wave that doubles the primitive cell. A point with * is interpolated, which is least sure for the lowest branches, and can make a real mode imaginary.", "Wavevectors q are in the reciprocal axes of the conventional cell.", "The remaining notes are on the crystal's structure and ground state.", "A crystal with this formula and space group has been made, but this one began from another, predicted structure, and needn't have the same arrangement of atoms."], "values": {"has_imaginary_modes": false, "highest_frequency_cm-1": 387, "optical_frequencies_at_gamma_cm-1": [128, 144, 158, 202, 208, 220, 291, 292, 387], "frequencies_at_zone_boundary_cm-1": {"q = (1, 0, 0)": [74, 112, 114, 118, 129, 165, 181, 235, 264, 269, 307, 325], "q = (0, 0, 1/2)": [88, 112, 119, 126, 152, 160, 187, 224, 269, 272, 316, 324], "q = (1, 0, 1/2)": [98, 106, 139, 141, 167, 172, 180, 197, 221, 258, 295, 386], "q = (1/2, 1/2, 1/2)": [118, 122, 134, 143, 146, 161, 231, 256, 280, 322, 371, 378], "q = (1/2, 1/2, 0)": [121, 127, 144, 148, 164, 169, 234, 257, 264, 314, 374, 376]}, "dispersion_cm-1": {"(ζ, 0, 0)": {"ζ = 0": [0, 0, 0, 128, 144, 158, 202, 208, 220, 291, 292, 387], "ζ = 1/4*": [32, 32, 55, 127, 142, 157, 199, 215, 222, 287, 295, 381], "ζ = 1/2": [59, 65, 97, 123, 138, 155, 191, 228, 233, 282, 296, 364], "ζ = 3/4*": [74, 94, 110, 129, 130, 158, 184, 233, 253, 276, 299, 342], "ζ = 1": [74, 112, 114, 118, 129, 165, 181, 235, 264, 269, 307, 325]}, "(0, ζ, 0)": {"ζ = 0": [0, 0, 0, 128, 144, 158, 202, 208, 220, 291, 292, 387], "ζ = 1/4*": [87, 92, 113, 143, 147, 158, 209, 273, 279, 289, 308, 370], "ζ = 1/2": [117, 125, 142, 151, 158, 170, 232, 258, 261, 318, 365, 383], "ζ = 3/4*": [93, 103, 113, 131, 153, 163, 248, 260, 262, 298, 318, 336], "ζ = 1": [74, 112, 114, 118, 129, 165, 181, 235, 264, 269, 307, 325]}, "(0, 0, ζ)": {"ζ = 0": [0, 0, 0, 128, 144, 158, 202, 208, 220, 291, 292, 387], "ζ = 1/8*": [28, 34, 62, 132, 143, 156, 200, 215, 220, 291, 291, 382], "ζ = 1/4": [56, 65, 110, 139, 140, 152, 193, 222, 232, 288, 293, 366], "ζ = 3/8*": [78, 92, 127, 132, 149, 154, 188, 223, 252, 282, 301, 344], "ζ = 1/2": [88, 112, 119, 126, 152, 160, 187, 224, 269, 272, 316, 324]}}, "density_of_states": {"bin_width_cm-1": 20, "percent_of_modes": [0, 0, 1, 2, 5, 9, 11, 15, 7, 2, 3, 6, 6, 9, 7, 4, 3, 3, 6, 1]}, "mean_frequency_cm-1": 208, "mean_frequency_by_element_cm-1": {"Cu": 143, "Al": 273}, "debye_temperature_of_the_mean_frequency_K": 399, "widest_gap_cm-1": 0, "zero_point_energy_meV_per_atom": 38.7, "vibrational_free_energy_meV_per_atom": {"50 K": 38, "100 K": 36, "200 K": 21, "298 K": -4, "600 K": -121, "1000 K": -336}, "vibrational_entropy_J_per_K_mol_atoms": {"50 K": 1.9, "100 K": 8.0, "200 K": 19.9, "298 K": 28.5, "600 K": 45.1, "1000 K": 57.6}, "isochoric_heat_capacity_J_per_K_mol_atoms": {"50 K": 4.9, "100 K": 13.1, "200 K": 20.4, "298 K": 22.7, "600 K": 24.3, "1000 K": 24.7}, "isochoric_specific_heat_at_298_K_J_per_g_K": 0.501, "mean_on_site_force_constant_N_per_m": {"Cu": 85, "Al": 126}, "rms_displacement_along_one_axis_at_298_K_Å": {"Cu": 0.089, "Al": 0.079}, "rms_displacement_along_one_axis_at_0_K_Å": {"Cu": 0.045, "Al": 0.051}, "rms_displacement_by_axis_at_298_K_Å": {"Cu": {"a": 0.088, "b": 0.09, "c": 0.085}, "Al": {"a": 0.083, "b": 0.077, "c": 0.082}}}, "structure": {"cell": {"a": 9.453, "b": 2.748, "c": 4.421, "beta": 114.21}, "sites": [["Cu", "4i", 0.1305, 0, 0.3019], ["Al", "4i", 0.382, 0, 0.1982]], "relaxed_in": "r²SCAN", "starting_structure": "a calculated one from the Alexandria database"}, "ground_state": {"method": "r²SCAN", "program": "dft", "energy_above_hull_meV_per_atom": 66, "magnetic_order": "none"}, "notes_on_the_results": {"notes": ["The zone's boundary is listed only where a wave doubles the cell. The softest mode there has 85% of its kinetic energy on Cu and 15% on Al. Cu moves furthest.", "The spectrum has no gap wider than 6 cm⁻¹.", "The remaining notes are on the crystal's structure and ground state.", "The crystal lies 66 meV per atom above another structure of this formula, a measured one (COD 9017528) in space group C2/m too but with its atoms arranged differently."]}, "run_times": {"this_property": ["r²SCAN single point (4 atoms, 3,072 k-points): 33 s on 4 vCPUs (Intel Xeon).", "r²SCAN single point, 132 runs: from 11 s (4 atoms, 3,072 k-points) to 5.5 min (16 atoms, 768 k-points) on 16 vCPUs, summing to 4.6 h.", "phonopy, phonon spectrum and thermal properties from given force constants (4 atoms): 2 s on 4 vCPUs (Intel Xeon).", "phonopy, phonon density of states from given force constants (4 atoms): 1 s on 4 vCPUs (Intel Xeon).", "phonopy, phonon dispersion from given force constants (4 atoms): 1 s on 4 vCPUs (Intel Xeon).", "Together these used 74 vCPU-hours."]}}